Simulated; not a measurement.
{"formula": "Sn2Ta2O7", "space_group": "Fd-3m", "property": "an insulator's quasiparticle gap, as photoemission measures it", "method": {"name": "G₀W₀, starting from the crystal as relaxed in r²SCAN", "program": "dft", "settings": {"start": "HSE06"}, "as_run": ["G₀W₀ from HSE06, by the DFT code, on the structure that r²SCAN relaxed in the DFT code, with the screening's full dependence on frequency and without spin–orbit coupling or phonons."], "by_quantity": ["band gap, least direct gap: G₀W₀ from HSE06"], "in_general": "One step of many-body perturbation theory corrects a starting functional's band edges for screened exchange and correlation. Excitons, phonons and spin–orbit coupling, which usually lower absorption edges, are left out. Started from r²SCAN it averaged 0.1 eV above 24 simple solids' measured gaps, and started from HSE06 0.3, scattering by 0.2. From r²SCAN, shallow filled d levels left gaps too narrow, by 1.4 eV in CuCl and 0.5 in ZnO, probably partly because our basis is incomplete. The DFT code calculates the quasiparticle levels. Our own scripts extrapolate them in plane waves and k-points, interpolate the corrections onto the crystal's denser bands, and for heavy atoms may estimate spin–orbit coupling from its effect in r²SCAN."}, "notes": ["G₀W₀ from HSE06, by the DFT code, on the structure that r²SCAN relaxed in the DFT code, with the screening's full dependence on frequency and without spin–orbit coupling or phonons."], "structure": {"origin_choice": 2, "cell": {"a": 10.629}, "sites": [["Sn", "16c", 0, 0, 0], ["Ta", "16d", 0.5, 0.5, 0.5], ["O", "8a", 0.125, 0.125, 0.125], ["O", "48f", 0.4377, 0.125, 0.125]], "relaxed_in": "r²SCAN", "starting_structure": "a calculated one from the Materials Project"}, "values": {"band_gap_by_G₀W₀_from_HSE06_in_eV": 2.82, "least_direct_gap_by_G₀W₀_from_HSE06_in_eV": 2.98, "excess_of_the_least_direct_gap_over_the_band_gap_by_G₀W₀_from_HSE06_in_eV": 0.16}, "notes_on_the_results": {"notes": ["Band gap by G₀W₀: 2.82 eV, indirect, from L to Γ. The least direct gap is 2.98 eV, at X.", "In HSE06, G₀W₀'s two edge states lie 2.31 eV apart. With bare exact exchange in place of HSE06's exchange and correlation they would lie 9.2 eV apart, so screening takes back 6.4 eV. The quasiparticles' weights Z are 0.78 at the top and 0.80 at the bottom.", "Convergence: 32 k-points, with the screening and the empty bands cut off at 100 eV, give an unconverged 2.71 eV. Extrapolating the mesh, from 16 and 32 points, changes that by 0.00 eV. Extrapolating the basis, by runs with harder PAW files and cutoffs of up to 260 eV on a coarser mesh, from r²SCAN, and by a remainder that is fitted to higher cutoffs in small cells, changes it by +0.12 eV. The numerical error is about ±0.06 eV, mostly from the basis.", "Spin–orbit coupling narrows r²SCAN's gap by 0.05 eV."], "on_the_method": {"caveats": ["The numerical error is about ±0.06 eV, mostly from the basis."], "uncertainty_of_the_calculation": {"band gap": "0.06 eV"}}}, "run_times": {"this_calculation": ["G₀W₀@HSE06 quasiparticle energies with their ground state, 2 runs (22 atoms, 778 bands, 100 eV screening cutoff): 44 s (2×2×2 k-mesh) and 55 s (16 k-points) on 4 vCPUs (AMD EPYC).", "G₀W₀@HSE06 quasiparticle energies with their ground state (22 atoms, 32 k-points, 778 bands, 100 eV screening cutoff): 49 s on 16 vCPUs (AMD EPYC).", "G₀W₀@r²SCAN quasiparticle energies with their ground state, 3 runs (22 atoms, 1 k-point): from 8 s (778 bands, 100 eV screening cutoff) to 52 s (1,585 bands, 165 eV screening cutoff) on 4 vCPUs, summing to 76 s.", "G₀W₀@r²SCAN quasiparticle energies with their ground state (22 atoms, 1 k-point, 2,998 bands, 260 eV screening cutoff): 24 s on 16 vCPUs (AMD EPYC).", "r²SCAN single point with band energies, 2 runs (22 atoms, 3×3×3 k-mesh, bands at 1 k-point): 5 to 10 s each on 4 vCPUs.", "r²SCAN+SOC single point with band energies (22 atoms, 3×3×3 k-mesh, with a search for the band edges over many further k-points): 9 s on 16 vCPUs (AMD EPYC).", "Together these used 35 vCPU-minutes."]}}